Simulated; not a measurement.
{"material": "amorphous Ga₃₁In₂₉Sn₂₁Zn₁₉ oxide", "nominal_atomic_percent": {"Ga": 12.35, "In": 11.55, "O": 60.16, "Sn": 8.37, "Zn": 7.57}, "how_its_cells_were_made": "The learned potential PET-MAD-S 1.6 cooled 6 melts of about 100 atoms (starting temperature 3400 to 4200 K) at 75 to 92 K/ps, with its pressure corrected to DFT's, to 45% of their starting temperature, and then to 300 K in a few ps. VASP, in r²SCAN+rVV10 without spin, then relaxed each glass's atoms and volume at 0 K. Springs kept the hot anions from pairing. So fast a quench leaves more disorder than a real glass has, and the composition may really crystallise or unmix.", "cell": "Number 6 of 6. One cell's values scatter about the glass's.", "atoms_in_the_cell": {"Ga": 12, "In": 12, "O": 60, "Sn": 8, "Zn": 8}, "structure": {"method": "A learned potential's quench, last relaxed in r²SCAN+rVV10 by our DFT code.", "cubic_cell_side_angstrom": 10.701, "positions_angstrom": {"Ga": [[0.14, 3.87, 1.74], [2.06, 3.65, 4.29], [6.42, 1.28, 3.98], [8.76, 8.74, 1.03], [2.8, 9.9, 6.9], [0.85, 7.13, 0.83], [8.64, 5.36, 6.66], [0.95, 9.81, 2.12], [0.6, 9.5, 9.38], [3.15, 5.49, 0.08], [5.28, 10.38, 8.43], [2.13, 7.04, 5.36]], "In": [[2.78, 1.79, 1.89], [6.21, 0.54, 0.62], [6.96, 2.72, 7.28], [1.33, 5.03, 8.27], [6.29, 8.14, 6.6], [8.79, 10.68, 8.11], [4.16, 2.4, 9.34], [4.36, 5.04, 6.09], [5.71, 7.94, 0.21], [8.17, 4.06, 3.89], [0.09, 2.13, 6.43], [10.25, 7.83, 6.61]], "O": [[9.7, 7.39, 0.13], [9.64, 8.72, 4.81], [1.87, 3.74, 2.32], [8.48, 6.0, 4.64], [3.92, 10.31, 5.2], [9.7, 0.4, 6.31], [10.21, 5.92, 7.7], [2.87, 10.26, 2.13], [4.79, 9.72, 10.23], [3.3, 7.83, 4.12], [0.6, 8.05, 2.54], [6.6, 3.93, 10.38], [2.77, 5.38, 4.42], [1.62, 6.42, 9.85], [4.75, 2.18, 0.96], [7.24, 9.4, 0.33], [0.57, 1.71, 1.23], [2.25, 9.3, 8.64], [3.28, 2.22, 3.87], [0.79, 3.03, 8.17], [3.92, 0.81, 7.69], [4.48, 4.97, 1.47], [8.48, 1.99, 8.43], [7.9, 1.76, 1.0], [9.56, 3.07, 2.8], [0.37, 0.34, 3.41], [10.33, 5.69, 2.0], [0.4, 6.47, 5.14], [7.82, 4.66, 8.2], [7.35, 5.15, 2.14], [6.28, 8.65, 4.57], [4.49, 6.5, 9.79], [1.79, 0.75, 6.19], [8.32, 3.63, 5.9], [8.17, 7.22, 7.03], [8.12, 0.6, 3.74], [10.59, 0.48, 9.29], [3.11, 3.41, 6.16], [1.29, 9.04, 0.33], [5.94, 1.24, 9.3], [5.61, 6.26, 7.2], [2.79, 3.99, 9.76], [7.22, 6.68, 10.07], [6.42, 2.99, 3.35], [5.38, 5.71, 4.27], [0.43, 3.51, 5.04], [2.58, 1.29, 10.33], [9.83, 10.14, 1.32], [5.59, 0.14, 2.75], [5.19, 3.75, 7.95], [8.3, 7.84, 2.6], [6.93, 9.82, 7.74], [1.5, 8.72, 6.1], [5.09, 7.83, 2.2], [2.68, 6.24, 7.05], [4.44, 8.86, 7.48], [10.2, 3.72, 10.62], [5.83, 1.68, 5.7], [9.86, 8.8, 8.46], [2.53, 6.55, 1.48]], "Sn": [[6.0, 3.71, 1.55], [3.88, 6.23, 2.96], [6.11, 5.34, 8.95], [9.47, 1.16, 2.29], [0.73, 2.15, 9.96], [4.4, 9.4, 3.49], [3.71, 1.56, 5.75], [9.96, 7.02, 3.61]], "Zn": [[0.38, 10.25, 5.15], [8.35, 2.95, 10.11], [2.96, 10.03, 10.63], [8.57, 5.89, 0.9], [8.01, 9.45, 4.16], [6.8, 6.84, 3.58], [8.89, 7.05, 8.97], [3.28, 7.53, 8.48]]}}, "density": {"method": "The volume that VASP's r²SCAN+rVV10 gave after the learned potential's quench.", "known_error": "It was 4% from the measured density (root mean square) in 45 oxide glasses and dense films.", "g_per_cm3": 6.3}, "thermal_conductivity": {"method": "Calculated by the harmonic theory of Allen and Feldman, in r²SCAN+rVV10 without spin, by our plane-wave PAW DFT code. That relaxed the cell's atoms again at its volume, to 0.003 eV/Å, and found its force constants by perturbation theory, at 500 eV and Γ. They were interpolated to 4×4×4 wavevectors, with the long-ranged forces of the Born charges. A mode's diffusivity sums its couplings to the others by the heat flux, and we gave that sum's delta function a Gaussian's standard deviation of 1 meV, which is four spacings of the lower half of the modes. The modes have Bose–Einstein statistics, and the structure is frozen at every temperature. Anharmonicity, the long free paths of sound waves, any electrons' heat and a film's interfaces are left out.", "known_error": "It usually reads low, and it failed its check on films. For about 55 bulk oxide glasses at room temperature, it gave a median 0.8 of the measured value, and 0.65 to 1.1 for eight in ten. About a quarter of those were measured as diffusivities, which we multiplied by our own heat capacities. For 19 oxide and nitride films the median was 0.8 too, but that range was 0.5 to 1.6, and it predicted the changes between one laboratory's films no better than assuming none. In–Zn and In–Ga–Zn oxides read 0.45 to 0.75, and no oxide of Hf or Zr could be checked. Other temperatures are nearly unchecked, and the cold values can be much lower still, as Si₃N₄'s was at 100 K.", "at_300_k_w_per_m_k": 0.834, "along_x_y_and_z_at_300_k_w_per_m_k": [0.819, 0.851, 0.832], "by_temperature_w_per_m_k": {"100 K": 0.46, "150 K": 0.612, "200 K": 0.715, "250 K": 0.785, "300 K": 0.834, "400 K": 0.893, "500 K": 0.925, "600 K": 0.944}}, "dielectric_response": {"method": "Perturbation theory in r²SCAN+rVV10 by our DFT code, on a shifted 2×2×2 mesh, with the ions' part from the harmonic modes at Γ. One soft mode can dominate that part in a cell.", "known_error": "These weren't themselves checked against measurements. In 356 oxide cells both constants were a median 2% above those of a method in VASP, whose static constant erred by about 25% against measured oxides. That one was 1.6 to 1.8 times too high for five of nine films with much La or Zr, and only 0.4 to 0.6 of the four highest measured constants, those of Nb₂O₅, SrTa₂O₆, LaLuO₃ and a bismuth borate.", "electronic_dielectric_constant": 4.19, "static_dielectric_constant": 14.6, "mean_born_charges_e": {"Ga": 3.03, "In": 3.27, "O": -2.09, "Sn": 4.02, "Zn": 2.22}}, "run_times": ["r²SCAN+rVV10 relaxation, perturbation theory with a field and Allen–Feldman sums in our DFT code (100 atoms): 667 s on 16 vCPUs (AMD EPYC)."]}